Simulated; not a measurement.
{"what": "The least recoil energy that knocks N off a surface, as in sputtering and in the ion step of plasma atomic layer etching", "surface": "β-Si₃N₄(10-10) with 4.5 NH₂ and 4.5 NH per nm²", "kick": "It's given to the N atom, along the outward normal.", "series": "Other records change the material, its ending, the modifier, its coverage, the kicked atoms or the angle.", "method": "Born–Oppenheimer molecular dynamics in plane-wave PAW DFT, with r²SCAN in VASP, a cutoff of 400 eV and no dipole correction. It has Γ alone, Gaussian smearing of 0.08 eV, whose free energy it follows, and the PAW files H, N and Si.", "search": "The kicked atoms are given one common velocity, and the rest start still, at 0 K. Velocity Verlet moves them on VASP's forces, with no thermostat and a time step that keeps each move under about 0.1 Å. As bonds stretch, the electrons are solved again from spin-polarised starts, and a lower state is taken. A trial near the threshold then goes back to about where that state became the lower. The energy that it still gains is added to the outward motion of the kicked atoms and their ligands. A trial ends once the leading atom has turned back, or has come clear, with whatever it carries, by 2.5 Å more than the covalent radii's sum and at least 4 Å, or by 0.8 Å less once it's over the whole slab and pulled by under 0.2 eV/Å. One that does neither in 1.6 ps or 700 steps, or that nears the slab's next image, counts as not leaving. One that is clear counts as leaving if it has energy to spare. That is its kinetic energy along the normal, less the binding that remains and the numerical drift of the total energy, of which a hot molecule, or one with atoms that weren't kicked, is charged only its rise's share. The binding comes from the slab and the fragment calculated apart, each neutral and as it stands. Kicks are tried until one that takes it off and one that doesn't lie within 6%. That assumes that a stronger kick never does less, which can fail where the atom runs into others or can take them with it. Where that seemed likely, a weaker kick was tried too.", "limits": "This is one site and one direction, and counts only the first flight. What leaves is taken to be neutral, and the electrons stay in their lowest state that was found. Their total spin is free to change, which a real flight may be too quick for, and would then cost more. There are no vibrations, which would spread the threshold, and no spin–orbit coupling, which would lower it for a heavy open-shell atom. It isn't the ion energy at which sputtering begins, since an ion passes on only part of its energy, and that has to be turned outwards.", "check_against_measurements": "Three thresholds in r²SCAN were checked against electron-beam damage. A threshold's largest part is the energy to free an atom, which was checked by 24 elements' cohesive energies, without zero-point or spin–orbit terms. In r²SCAN those are a mean of 0.36 eV (6%) off, and the differences between elements 0.51 eV (25%), of which 94% have the right sign. The three thresholds meet the marks that were set beforehand, and those differences miss theirs, of 20%. Neither check has a surface of this sort, so it's unchecked.", "slab": "H₃₀N₅₄Si₃₆, over 132 Å². The slab was cut from the bulk crystal, with six planes of Si. Its lowest layers are held at the bulk's places, and their cut bonds are capped with H. Its top was annealed with the learned potential PET-MAD-S 1.6, and r²SCAN+rVV10 then chose among several forms. Its lattice is r²SCAN+rVV10's, from our DFT code. Its free atoms were relaxed in r²SCAN in VASP, to a largest force of 0.03 eV/Å.", "threshold_in_r²SCAN": {"eV": 17.2, "between_eV": [16.77, 17.59], "found": "as the middle of those two kicks, to within 2.4%", "the_N_leaves_just_above_it_as": "N", "ratio_to_the_frozen_removal_energy": 1.54}, "the_kicked_atoms": {"about": "In r²SCAN, before the kick. Bonds are judged by distance, up to 1.25 times the covalent radii's sum, but none is counted between a compound's cations, and only one for an H on a non-metal. Bader's charges scatter by about 0.1 e between like atoms.", "kicked_mass_Da": 14.0, "depth_of_the_N_under_the_highest_atom_Å": 2.7, "bonds_to_the_rest_Å": {"N–Si": [1.73, 1.73, 1.74]}, "in_the_way": "Going straight, a kicked N would pass 1.13 Å from H 114. They're 2.93 Å apart at rest, and their covalent radii sum to 1.02.", "Bader_charges_e": {"the_kicked_N": -2.31, "mean_of_the_atoms_that_hold_it": {"Si": 3.08}}, "the_slab's_gap_on_these_k_points_eV": 4.38}, "frozen_removal_energy": {"about": "The energy to take the kicked atoms far away with every atom frozen, theirs and the slab's, as single points on the r²SCAN structure. The slab and the free atoms are each neutral, and each the lowest that a few starting spins led to. The other methods start from r²SCAN's electronic states, and only rVV10 has long-range dispersion. Nothing relaxes, so it's more than a desorption energy.", "eV": {"r²SCAN": 11.14, "r²SCAN+rVV10": 11.23, "PBEsol": 11.41, "RPBE": 10.47, "HSE06": 11.2}, "the_methods": "agree that it costs energy", "spread_eV": 0.93, "spread_%_of_r²SCAN's": 8.4, "moments_in_r²SCAN_μB": {"free N": 3, "the slab that is left": 1.0}}, "trials_in_r²SCAN": [{"kick_eV": 15.9, "outcome": "the N turned back", "after_fs": 65, "steps_calculated": 59, "highest_rise_Å": 2.47, "gained_by_changes_of_spin_state_eV": 0.08, "drift_of_the_total_energy_%_of_the_kick": 0.8}, {"kick_eV": 16.77, "outcome": "the N turned back", "after_fs": 224, "steps_calculated": 179, "highest_rise_Å": 3.4, "gained_by_changes_of_spin_state_eV": 0.09, "drift_of_the_total_energy_%_of_the_kick": 0.9}, {"kick_eV": 17.59, "outcome": "N leaves", "after_fs": 72, "steps_calculated": 64, "highest_rise_Å": 4.56, "kinetic_energy_along_the_normal_eV": 1.36, "binding_that_remains_eV": 0.01, "spare_eV": 1.25, "gained_by_changes_of_spin_state_eV": 0.1, "drift_of_the_total_energy_%_of_the_kick": 0.6}, {"kick_eV": 19.88, "outcome": "N leaves", "after_fs": 49, "steps_calculated": 55, "highest_rise_Å": 4.58, "kinetic_energy_along_the_normal_eV": 4.1, "binding_that_remains_eV": 0.03, "spare_eV": 3.97, "gained_by_changes_of_spin_state_eV": 0.14, "drift_of_the_total_energy_%_of_the_kick": 0.5}], "the_slowest_flight_that_left": {"about": "In r²SCAN, after the kick of 17.59 eV. The rise, the kinetic energy and the pull are along the normal, for the centre of mass of the kicked atoms with any ligands that hung on them, less any that have broken away. Their moment is that within the PAW spheres, which hold only part of it.", "columns": ["fs", "rise_Å", "kinetic_energy_eV", "the_cell's_potential_energy_eV", "pull_back_eV_per_Å", "moment_μB"], "rows": [[3.53, 0.54, 15.58, 1.99, 6.32, 0.0], [7.42, 1.07, 11.37, 5.86, 9.61, 0.0], [11.32, 1.5, 6.82, 9.64, 10.65, 0.0], [17.73, 2.01, 3.16, 11.46, 3.82, 1.1], [26.86, 2.53, 1.93, 12.03, 1.22, 1.48], [37.25, 3.04, 1.58, 12.85, 0.39, 1.72], [47.71, 3.51, 1.45, 13.17, 0.2, 1.83], [59.71, 4.04, 1.38, 13.8, 0.07, 1.9], [71.71, 4.56, 1.36, 14.17, 0.04, 1.92]], "hardest_pull_eV_per_Å": 10.86, "at_a_rise_of_Å": 1.42, "as_N_comes_clear": {"angle_from_the_normal_deg": 35, "kinetic_energy_of_its_sideways_motion_eV": 0.67, "kinetic_energy_of_the_slab_eV": 1.49, "largest_move_of_an_atom_of_the_slab_Å": 2.15}}, "least_energy_of_a_particle_that_could_give_the_kick": {"about": "By the kinematics of one elastic head-on collision, from the r²SCAN threshold. They hold only for one direct hit from behind the atom, as by an electron that has crossed a thin foil, and aren't thresholds for a plasma's ions.", "an_ion_eV": {"He": 24.8, "Ne": 17.8, "Ar": 22.3, "Kr": 35.0, "Xe": 49.3}, "an_electron_keV": 99.9}, "tests_of_the_method": {"The frozen removal energy in r²SCAN on a shifted 2×2 mesh": {"eV": 11.15, "difference_eV": 0.01, "difference_%": 0.1}}, "structure": {"about": "In Å, with atoms counted from 0.", "cell": [[11.558, 0.0, 0.0], [-1.572, 11.451, 0.0], [0.0, 0.0, 23.1]], "symbols": ["Si", "Si", "Si", "Si", "Si", "Si", "N", "N", "N", "N", "N", "N", "N", "N", "N", "N", "N", "N", "N", "N", "N", "N", "N", "N", "Si", "Si", "Si", "Si", "Si", "Si", "Si", "Si", "Si", "Si", "Si", "Si", "N", "N", "N", "N", "N", "N", "N", "N", "N", "N", "N", "N", "Si", "Si", "Si", "Si", "Si", "Si", "Si", "Si", "Si", "Si", "Si", "Si", "N", "N", "N", "N", "N", "N", "N", "N", "N", "N", "N", "N", "N", "N", "N", "N", "N", "N", "Si", "Si", "Si", "Si", "Si", "Si", "H", "H", "H", "H", "H", "H", "H", "H", "H", "H", "H", "H", "H", "H", "H", "H", "H", "H", "N", "N", "N", "N", "N", "N", "H", "H", "H", "H", "H", "H", "H", "H", "H", "H", "H", "H"], "positions": [[8.683, 2.225, 3.477], [10.872, 0.317, 3.477], [6.495, 4.134, 3.477], [-0.071, 9.859, 3.477], [2.118, 7.951, 3.477], [4.306, 6.042, 3.477], [5.232, 0.477, 3.956], [5.848, 10.02, 3.956], [3.044, 2.386, 3.956], [8.037, 8.111, 3.956], [10.225, 6.203, 3.956], [0.855, 4.294, 3.956], [7.058, 2.571, 3.975], [9.247, 0.663, 3.975], [4.87, 4.48, 3.975], [9.863, 10.205, 3.975], [0.493, 8.297, 3.975], [2.681, 6.388, 3.975], [3.159, 9.145, 4.179], [5.348, 7.237, 4.179], [0.971, 11.054, 4.179], [7.536, 5.328, 4.179], [9.725, 3.42, 4.179], [0.355, 1.511, 4.179], [2.614, 10.729, 4.629], [4.802, 8.82, 4.629], [1.998, 1.186, 4.629], [6.991, 6.912, 4.629], [9.18, 5.004, 4.629], [-0.19, 3.095, 4.629], [6.138, 1.516, 4.997], [6.754, 11.059, 4.997], [3.95, 3.425, 4.997], [8.943, 9.15, 4.997], [-0.427, 7.242, 4.997], [1.761, 5.333, 4.997], [7.251, 0.6, 5.944], [7.867, 10.143, 5.944], [5.063, 2.509, 5.944], [10.056, 8.235, 5.944], [0.686, 6.326, 5.944], [2.874, 4.417, 5.944], [2.74, 10.808, 6.358], [4.929, 8.9, 6.358], [2.124, 1.266, 6.358], [7.117, 6.991, 6.358], [9.306, 5.083, 6.358], [-0.064, 3.174, 6.359], [3.856, 9.885, 7.311], [6.044, 7.977, 7.311], [3.24, 0.342, 7.311], [8.233, 6.068, 7.311], [10.421, 4.159, 7.311], [1.051, 2.251, 7.311], [7.369, 0.724, 7.671], [7.985, 10.267, 7.671], [5.181, 2.633, 7.671], [10.174, 8.358, 7.671], [0.804, 6.45, 7.671], [2.992, 4.541, 7.671], [6.814, 2.299, 8.145], [9.002, 0.39, 8.145], [4.625, 4.207, 8.145], [9.618, 9.933, 8.145], [0.248, 8.024, 8.144], [2.437, 6.116, 8.145], [2.963, 8.842, 8.369], [5.151, 6.934, 8.369], [0.774, 10.751, 8.369], [7.34, 5.026, 8.369], [9.528, 3.117, 8.369], [0.158, 1.209, 8.369], [4.758, 10.96, 8.307], [6.947, 9.051, 8.307], [4.142, 1.417, 8.307], [9.136, 7.143, 8.307], [-0.235, 5.234, 8.307], [1.954, 3.326, 8.307], [1.333, 9.176, 8.847], [3.522, 7.267, 8.847], [-0.855, 11.084, 8.847], [5.71, 5.359, 8.847], [7.899, 3.45, 8.847], [10.087, 1.542, 8.847], [4.838, 0.961, 3.159], [5.454, 10.504, 3.159], [2.649, 2.87, 3.159], [7.642, 8.595, 3.159], [9.831, 6.686, 3.159], [0.461, 4.778, 3.159], [8.768, 2.326, 2.0], [10.956, 0.417, 2.0], [6.58, 4.234, 2.0], [0.014, 9.96, 2.0], [2.203, 8.051, 2.0], [4.391, 6.142, 2.0], [5.144, 10.5, 9.126], [7.333, 8.591, 9.126], [4.529, 0.957, 9.126], [9.522, 6.682, 9.125], [0.152, 4.774, 9.126], [2.341, 2.865, 9.125], [1.282, 8.915, 10.555], [3.471, 7.006, 10.555], [-0.906, 10.824, 10.555], [5.659, 5.098, 10.555], [7.847, 3.189, 10.555], [10.036, 1.281, 10.555], [6.934, 3.431, 10.94], [9.123, 1.521, 10.941], [4.747, 5.341, 10.941], [9.74, 11.065, 10.941], [0.369, 9.158, 10.94], [2.558, 7.246, 10.942], [1.991, 9.428, 11.074], [4.18, 7.519, 11.074], [-0.198, 11.337, 11.074], [6.368, 5.611, 11.073], [8.555, 3.702, 11.074], [10.744, 1.793, 11.074]], "held_atoms": [0, 1, 2, 3, 4, 5, 6, 7, 8, 9, 10, 11, 12, 13, 14, 15, 16, 17, 18, 19, 20, 21, 22, 23, 24, 25, 26, 27, 28, 29, 30, 31, 32, 33, 34, 35, 84, 85, 86, 87, 88, 89, 90, 91, 92, 93, 94, 95], "kicked_atoms": [66], "direction_of_the_kick": [0, 0, 1], "moves_of_over_0.2_Å_by_the_end_of_the_trial_at_17.59_eV": {"Si 50": [-0.02, -0.17, 0.2], "N 66": [1.51, 1.24, 4.56], "N 67": [0.04, 0.1, 0.38], "N 68": [0.1, 0.03, 0.53], "Si 78": [-0.31, -0.18, 0.7], "Si 79": [-0.09, -0.04, 0.26], "H 97": [-0.35, 0.33, 0.17], "H 98": [-0.18, 0.2, 0.14], "H 99": [-0.1, 0.17, 0.08], "H 100": [-0.23, 0.26, 0.11], "H 101": [-0.11, 0.18, 0.07], "N 102": [-1.38, -0.55, 0.41], "N 103": [-0.31, -0.64, 0.14], "N 104": [-0.27, 0.31, 0.07], "N 105": [0.19, -0.22, 0.04], "N 107": [-0.12, 0.17, 0.0], "H 109": [-0.19, 0.1, -0.15], "H 110": [0.18, -0.43, 0.09], "H 111": [-0.28, 0.45, -0.07], "H 112": [-1.21, -0.05, 0.01], "H 113": [-0.36, -1.17, -0.11], "H 114": [-1.67, -1.08, 0.82], "H 115": [-0.77, -0.72, 0.51], "H 116": [-0.29, 0.26, 0.15], "H 119": [-0.29, 0.36, -0.02]}}, "run_times": ["r²SCAN relaxation in VASP (120 atoms): 245 s on 32 vCPUs (AMD EPYC).", "single point in VASP (r²SCAN), 6 runs (119 to 120 atoms): 67 to 469 s each on 32 vCPUs (AMD EPYC).", "single points of a free atom or molecule in VASP, in several spin states (r²SCAN) (1 atoms): 18 s on 16 vCPUs (AMD EPYC).", "a leg of a r²SCAN trajectory in VASP, 6 runs (120 atoms): 2,230 to 4,832 s each on 32 vCPUs (AMD EPYC, Intel Xeon).", "single points in VASP (r²SCAN, r²SCAN+rVV10, PBEsol, RPBE), 2 runs (119 to 120 atoms): 114 to 117 s each on 32 vCPUs (AMD EPYC).", "single points of a free atom or molecule in VASP, in several spin states (r²SCAN, r²SCAN+rVV10, PBEsol, RPBE) (1 atoms): 28 s on 16 vCPUs (AMD EPYC).", "r²SCAN single point in VASP, with Bader's charges by critic2 (120 atoms): 107 s on 32 vCPUs (AMD EPYC).", "single points in VASP (r²SCAN, HSE06), 2 runs (119 to 120 atoms): 236 to 489 s each on 32 vCPUs (Intel Xeon).", "single points of a free atom or molecule in VASP, in several spin states (r²SCAN, HSE06) (1 atoms): 52 s on 16 vCPUs (AMD EPYC)."]}